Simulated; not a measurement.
{"formula": "CuCrHfS4", "space_group": "Imma", "property": "lattice thermal conductivity", "of": {"temperature_K": 300}, "method": {"name": "the phonons' Boltzmann equation with three-phonon, four-phonon and isotope scattering but none by spins, and wave-like tunnelling between branches, on forces from r²SCAN", "program": "The DFT code, phono3py 4.13 and FourPhonon 1.3, with our own scripts for the force constants", "known_error": "In our test of r²SCAN near 300 K on 44 crystals that are bonded in three dimensions, it lay typically 13% above single crystals' measured values and 50% above polycrystals', and one in ten was off by a factor of 2. None of those was a metal or a magnet, or held hydrogen."}, "notes": ["The crystal is taken as perfectly ordered, and any mixing of its elements on one kind of site, as in a solid solution, would usually lower the conductivity, and greatly if their masses differ widely.", "The conductivity is a mean over directions, for the perfect lattice as it is at 0 K, whether or not that survives to this temperature.", "The forces are those of the antiferromagnetic state that was calculated, at 0 K. Heat that the spins carry is left out, and so is their scattering of phonons. That scattering would lower the lattice's part, above all where the spins are disordered. In our test at 300 K, MnF₂, MnO and MnTe, and NiO and Fe₂O₃ with a U, came out at 0.7 to 1.4 times their measured conductivities, but Cr₂O₃ at 3.4 times.", "The strongest bonds set the cubic forces' share, which says little of a loosely held atom.", "The carriers' medians are weighted by the heat that each mode carries, and that of the free path needn't be the product of the other two. These medians follow whichever modes still carry the heat, so more scattering can raise them.", "Branches are counted from the lowest at each wavevector.", "The phonons' mesh has 490 wavevectors, and a listed mode's share of the heat is that of all its equivalent wavevectors together. The modes nearest Γ also stand for the longer waves that the mesh misses, so their shares, and those of the lowest frequencies, depend on the mesh.", "Tunnelling between branches is in the conductivity, and is left out of the shares of the heat and of the medians.", "An element's sites are numbered in the order in which the structure lists them.", "The heat capacity and the diffusivity too are the vibrations' alone.", "Wavevectors q are in the reciprocal axes of the conventional cell.", "The values leave out spin–orbit coupling.", "The remaining notes are on the crystal's structure and ground state.", "r²SCAN can choose the wrong magnetic order, or give one to a crystal that really has none."], "caution": "Some of these results are doubtful; see the notes after them.", "values": {"conductivity_W_per_m_K": 6.8, "conductivity_by_axis_W_per_m_K": {"a": 7.1, "b": 7.5, "c": 5.8}, "isotopically_pure_conductivity_W_per_m_K": 6.8, "conductivity_in_100_nm_grains_W_per_m_K": 3.2, "conductivity_by_axis_within_one_100_nm_grain_W_per_m_K": {"a": 3.7, "b": 3.8, "c": 2.2}, "frequency_below_which_heat_is_carried_in_100_nm_grains_cm-1": {"50%": 55, "90%": 183}, "percent_of_heat_by_the_lowest_three_branches_in_100_nm_grains": 58, "lattice_thermal_diffusivity_mm2_per_s": 3.4, "isochoric_heat_capacity_MJ_per_m3_K": 2.0, "heat_carriers": {"median_free_path_nm": 130, "median_speed_km_per_s": 2.5, "median_lifetime_ps": 48, "percent_of_heat_capacity_that_carries_half_the_heat": 0.41}, "frequency_below_which_heat_is_carried_cm-1": {"50%": 38, "90%": 122}, "percent_of_heat_by_frequency_cm-1": {"0 to 20": 16, "20 to 40": 40, "40 to 60": 21, "60 to 80": 7, "80 to 100": 5, "100 to 120": 2, "120 to 140": 3, "140 to 160": 2, "160 to 180": 0, "180 to 200": 1, "over 200": 4}, "percent_of_heat_by_branch": {"1": 28, "2": 32, "3": 18, "4": 1, "5": 5, "6": 2, "7 to 42": 12}, "modes_that_carry_the_most_heat": [{"branch": 3, "at": "q = (1/7, 0, 0)", "equivalent_wavevectors": 2, "frequency_cm-1": 34, "speed_km_per_s": 4.9, "lifetime_ps": 88, "percent_of_heat": 3.8}, {"branch": 3, "at": "q = (0, 1/7, 0)", "equivalent_wavevectors": 2, "frequency_cm-1": 36, "speed_km_per_s": 5.2, "lifetime_ps": 67, "percent_of_heat": 3.2}, {"branch": 2, "at": "q = (0, 0, 1/5)", "equivalent_wavevectors": 2, "frequency_cm-1": 20, "speed_km_per_s": 2.8, "lifetime_ps": 230, "percent_of_heat": 3.2}, {"branch": 1, "at": "q = (0, 0, 1/5)", "equivalent_wavevectors": 2, "frequency_cm-1": 18, "speed_km_per_s": 2.6, "lifetime_ps": 260, "percent_of_heat": 3.1}, {"branch": 3, "at": "q = (0, 0, 1/5)", "equivalent_wavevectors": 2, "frequency_cm-1": 32, "speed_km_per_s": 4.7, "lifetime_ps": 78, "percent_of_heat": 3.1}, {"branch": 2, "at": "q = (0, 1/7, 0)", "equivalent_wavevectors": 2, "frequency_cm-1": 19, "speed_km_per_s": 2.8, "lifetime_ps": 220, "percent_of_heat": 3.0}, {"branch": 2, "at": "q = (1/7, 1/7, 1/5)", "equivalent_wavevectors": 8, "frequency_cm-1": 34, "speed_km_per_s": 2.7, "lifetime_ps": 74, "percent_of_heat": 3.0}, {"branch": 2, "at": "q = (1/7, 1/7, 0)", "equivalent_wavevectors": 4, "frequency_cm-1": 28, "speed_km_per_s": 2.8, "lifetime_ps": 120, "percent_of_heat": 3.0}], "heat_capacity_weighted_anharmonic_linewidth_percent_of_frequency": 1.8, "cubic_forces_at_classical_thermal_displacements_percent_of_harmonic": 19, "four_phonon_percent_of_heat_carrying_phonons_scattering": 9, "tunnelling_percent_of_conductivity": 3}, "structure": {"cell": {"a": 7.184, "b": 7.208, "c": 10.077}, "sites": [["Cu", "4e", 0, 0.25, 0.6302], ["Cr", "4c", 0.25, 0.25, 0.25], ["Hf", "4a", 0, 0, 0], ["S", "8h", 0, 0.0201, 0.2507], ["S", "8i", 0.2473, 0.25, 0.0075]], "relaxed_in": "r²SCAN", "starting_structure": "a calculated one from the Materials Project"}, "ground_state": {"method": "r²SCAN", "program": "dft", "energy_above_hull_meV_per_atom": 0, "magnetic_order": "antiferromagnetic"}, "notes_on_the_results": {"notes": ["The force constants were fitted to the forces in 50 randomly displaced supercells, without the long-range forces of Born charges, which couldn't be calculated.", "The conductivity would be 9% higher without four-phonon scattering, and unchanged in the relaxation-time approximation.", "Our own correction for the longest sound waves, which phono3py's mesh samples poorly, gives 19% of the conductivity.", "The grains' walls are taken to scatter every phonon. The conductivity in grains includes 0.18 W/(m K) of tunnelling, which was calculated again with the walls' scattering added to the modes' widths. The values by axis within one grain include tunnelling.", "By the fitted force constants, the lowest optical mode at Γ is 61 cm⁻¹, moving the atoms mostly along a, with 92% of its kinetic energy on Hf; and the lowest mode of the waves that double the cell, at q = (1/2, 0, 1/2), is 42 cm⁻¹, moving the atoms mostly along b, with 80% of its kinetic energy on Hf and 17% on S (15% on S2). A mode can be low because its atoms are heavy, so these shares needn't show which atom is held most loosely.", "A separate calculation of its harmonic spectrum, by frozen waves, found no imaginary mode at its own wavevectors.", "The remaining notes are on the crystal's structure and ground state.", "The crystal's relaxation began in space group Ima2 with 14 atoms in the primitive cell, and ended within 0.03 Å of the higher symmetry of space group Imma.", "Without a U, the gap in r²SCAN of a compound with moments on an open d shell can be several times too narrow."]}, "run_times": {"this_property": ["Drawing of randomly displaced supercells: 3 s on 4 vCPUs (AMD EPYC).", "r²SCAN single point, 54 runs (spin-polarised): from 68 s (84 atoms, 12 k-points) to 12 min (140 atoms, 12 k-points) on 16 vCPUs, summing to 4.7 h.", "PBEsol+U single point, 6 runs (28 atoms, 24 k-points, spin-polarised): 37 to 54 s each on 4 vCPUs (Intel Xeon), summing to 4.5 min.", "PBEsol+U single point, 2 runs (28 atoms, spin-polarised): 31 s (72 k-points) and 44 s (128 k-points) on 16 vCPUs (Intel Xeon).", "PBEsol+U search for the lowest filling of the orbitals (28 atoms, 4 k-points, spin-polarised, light settings): 20 s on 4 vCPUs (Intel Xeon).", "PBEsol+U relaxation (28 atoms, 36 k-points, spin-polarised, 5 steps): 23 s on 16 vCPUs (AMD EPYC).", "PBEsol+U single point with band energies, 3 runs (28 atoms, 72 k-points, spin-polarised): from 28 s (bands at 4 k-points) to 2.4 min (bands at 70 k-points) on 16 vCPUs, summing to 3.4 min.", "phono3py and FourPhonon, phonon Boltzmann transport with three-phonon scattering and randomly sampled four-phonon processes, after a fit of force constants to given forces (14 atoms, 490 three-phonon q-points): 3.2 min on 16 vCPUs (AMD EPYC).", "Together these used 78 vCPU-hours."]}}